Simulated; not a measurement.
{"formula": "SrCa8As6", "space_group": "R-3", "property": "point defect", "of": {"defect": "Mn on Ca's site", "site": ["Ca", "18f", 0.0006, 0.335, 0.7816]}, "method": {"name": "HSE06 supercell at one k-point, with the atoms held where r²SCAN+rVV10 left them after a search in PBEsol, and corrected for its size", "program": "VASP 6.6.1, with our DFT code for the band gap and the permittivities, and pydefect 0.10.1 for the correction", "known_error": "Twelve levels of V to Ni in five semiconductors, none an oxide or halide, lay 0.2 eV too near the valence band on average and up to 0.75."}, "notes": ["Charges from +3 to −1 were calculated, in a supercell of 60 atoms whose images lie 12.0 Å apart. There, at one mean-value k-point, away from Γ, VASP relaxed 32 defect structures with PBEsol, and then, with r²SCAN+rVV10, the best at each charge that the defect held. A relaxation stops, often at its first step in the second functional, once it is predicted to gain under 4 meV more in the first or 8 meV in the second, and that gain is counted. One that runs out of steps may have up to 50 meV left. The size correction (after Kumagai and Oba) uses a static permittivity of 12.7 to 16.7 by axis. Of two sites it is on the one that is lowest at a charge of +3, by 2.24 eV in PBEsol. Its other charges were started only there, and on another site its levels may differ.", "VASP then ran HSE06 on four of the defect's structures and on the perfect cell, with the atoms held. Those are the states that were stable in r²SCAN or might become so, with any other spin that lay lowest in PBEsol but that neither of the two could hold, and the hybrid hasn't tested any other charge. The valence-band top is the perfect cell's highest level, moved by r²SCAN's step from its k-point to the true top, and the gap of 2.0 eV is HSE06's by our DFT code.", "Where Mn has a partly filled d or f shell, its levels are less sure, since its structures and spins come from semilocal functionals, and a hybrid too can misplace such a shell.", "Only the nearest neighbours are listed, so longer bonds may be left out.", "The remaining notes are on the crystal's structure and ground state.", "The gap in r²SCAN+rVV10 is typically 20 to 30% too narrow, by our tests."], "caution": "Some of these results are doubtful; see the notes after them.", "structure": {"cell": {"a": 8.282, "c": 21.805}, "sites": [["Sr", "3a", 0, 0, 0], ["Ca", "6c", 0, 0, 0.333], ["Ca", "18f", 0.0006, 0.335, 0.7816], ["As", "18f", 0.0008, 0.3375, 0.9224]], "relaxed_in": "r²SCAN+rVV10", "starting_structure": "a calculated one from the Alexandria database"}, "values": {"host_band_gap_eV": 2.05, "stable_charges": null, "transition_levels": [{"charges": "+1/0", "above_valence_band_eV": null, "below_conduction_band_eV": null}]}, "ground_state": {"method": "r²SCAN+rVV10", "program": "our DFT code", "energy_above_hull_meV_per_atom": 20, "magnetic_order": "none"}, "notes_on_the_results": {"notes": ["A carrier is widely spread in the hybrid. In so small a cell its exchange with itself and the size correction then make its level too deep, so that isn't settled.", "As the Fermi level rises through the gap, the defect's charge seems to go from +1 to 0. (+1/0) isn't settled, and came out 0.02 eV above the valence-band top and 2.03 eV below the conduction-band bottom. No negative state was found to be stable in the gap (though the crossing (0/−1) lies only 0.19 eV inside the conduction band).", "Counting from the valence-band top, the study from r²SCAN+rVV10's energies, in the same gap, has (0/−1) at 2.01 eV.", "At a charge of +1, with four unpaired electrons and 90% of the atoms' spin on one Mn, it has 4 As at 2.66 to 2.77 Å, where Ca had 4 As at 2.86 to 3.07 Å. At a charge of 0, with five unpaired electrons and 99% of the atoms' spin on one Mn, it has 4 As at 2.68 to 2.82 Å, where Ca had 4 As at 2.86 to 3.07 Å.", "At a charge of +1 a carrier has a wide orbital, which in so small a cell gains up to 0.08 eV too much by exchange with itself, so it may be bound that much less."]}, "run_times": {"this_property": ["Our DFT code, r²SCAN single point, 2 runs (15 atoms): 11 s (3×3×3 k-mesh) and 18 s (98 k-points) on 4 vCPUs (AMD EPYC).", "Our DFT code, r²SCAN single point with band energies, 2 runs (15 atoms, 3×3×3 k-mesh): 10 s (bands at 31 k-points) and 11 s (bands at 44 k-points) on 16 vCPUs (AMD EPYC).", "Our DFT code, r²SCAN single point with band energies (15 atoms, 3×3×3 k-mesh, bands at 7 k-points): 15 s on 4 vCPUs (AMD EPYC).", "Our DFT code, HSE06 single point with band energies (15 atoms, 3×3×3 k-mesh, bands at 4 k-points): 1.8 min on 16 vCPUs (AMD EPYC).", "Our DFT code, r²SCAN single point with band energies (15 atoms, 4×4×4 k-mesh, bands at 4 k-points): 9 s on 4 vCPUs (AMD EPYC).", "Our DFT code, r²SCAN DFPT Γ-point phonons, permittivity and Born charges with their ground state (15 atoms, 50 k-points, further k-points of its own for the field's response): 70 s on 16 vCPUs (Intel Xeon).", "pydefect, finite-size charge corrections, 33 runs: 2 to 4 s each on 4 vCPUs, summing to 71 s.", "Its runs, timed or not, include those on the perfect crystal, and the semilocal search for the defect's structures."]}}